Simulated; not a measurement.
{"formula": "AgFeGe2O6", "space_group": "C2/c", "property": "altermagnetism and spin splitting", "method": {"name": "r²SCAN+U (U = 2.5 eV on Fe)", "program": "dft", "known_error": "Its classing of a given order agreed with a second analysis for all 137 antiferromagnets in our tests, so it is as sure as the calculated order and structure."}, "notes": ["The remaining notes are on the crystal's structure and ground state.", "In our tests on oxides, the gap in r²SCAN with a U missed measured ones by 0.5 eV on average, and was about as often too wide as too narrow.", "r²SCAN+U can choose the wrong magnetic order, or give one to a crystal that really has none."], "values": {"is_altermagnet": false, "largest_spin_moment_within_a_sphere_μB": 3.98}, "structure": {"cell": {"a": 10.088, "b": 9.043, "c": 5.552, "beta": 107.34}, "sites": [["Ag", "4e", 0, 0.2027, 0.25], ["Fe", "4e", 0, 0.5998, 0.25], ["Ge", "8f", 0.214, 0.0931, 0.7789], ["O", "8f", 0.1047, 0.426, 0.1277], ["O", "8f", 0.1412, -0.0003, 0.9874], ["O", "8f", 0.1482, 0.2703, 0.7232]], "relaxed_in": "r²SCAN+U (U = 2.5 eV on Fe)", "starting_structure": "a calculated one from the Open Quantum Materials Database"}, "ground_state": {"method": "r²SCAN+U", "program": "dft", "energy_above_hull_meV_per_atom": 28, "magnetic_order": "antiferromagnetic"}, "notes_on_the_results": {"notes": ["In the calculated order, spins are opposed in all of the Fe–Fe pairs at 3.31 Å. The real crystal's pattern can be another.", "It isn't an altermagnet, since a translation takes one spin's atoms to the other's, which makes the two spins' bands the same at every k-point. None of the orders that were searched is one."]}}